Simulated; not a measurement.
{"fragment": "CH", "formula": "CH", "face": "IrSi(011)", "about": "Part of a network of reactions for the thermal atomic layer deposition of IrSi on itself. The slab was cut from the crystal at rev-vdW-DF2's lattice (a = 5.556, b = 3.295, c = 6.265 Å), and is 7.4 Å thick, with its lowest 50% of atoms held and Si outermost. In rev-vdW-DF2 it had the lowest surface energy, by only 1 to 3%, of 38 endings of 9 low-index faces that aren't polar, each in its smallest cell, at chemical potentials midway between those of the film's equilibria with its two neighbouring solids. In rev-vdW-DF2's tests of this slab with Cl, CO and an adatom, a finer k-mesh than the energies' moved an energy of adsorption by up to 0.03 eV (1.6%), and more held layers by 0.07 eV (4.1%), where the percentages are of those energies' mean size.", "method": "Plane-wave PAW DFT. rev-vdW-DF2 made the structures and vibrations, from starts that learned potentials proposed, and r²SCAN+rVV10, optB88-vdW and RPBE are single points on those structures. optB88-vdW is close kin to rev-vdW-DF2, so their agreement shows little, and RPBE has no dispersion, so it binds large fragments too weakly. A star marks what is adsorbed. Each fragment is alone in its cell on a clean face, where a film that grows is crowded and rough. Energies are electronic, with no zero-point energy unless they say so. The slab is Ir48Si48, with its lowest 48 atoms held, in a cell of 1.57 nm² by 22.5 Å, with a dipole correction. Its k-mesh is 2×2 shifted for structures and 2×2 shifted for energies, which are extrapolated from a Gaussian smearing of 0.2 eV. Each energy had a search for lower electronic states. rev-vdW-DF2's also tested for a magnet, and the other methods have spin only where it found one. Free molecules and solids were relaxed in rev-vdW-DF2 too, in cells and meshes of their own, and each method has one cutoff for them and the slab. Atoms count as bonded within 1.22 times the sum of their covalent radii plus 0.1 Å, and hollows of different stacking aren't told apart. Wavenumbers are with the slab held still, so by the reduced mass the stretch of a bond to one of its atoms is too low, by up to about half where that atom is much the lighter.", "search": "The learned potential PET-MAD relaxed 32 starts, which were made by docking it at random sites. It then tried 16 changes to the lowest. Another learned potential relaxed 48 more starts. DFT relaxed 3 of the proposed structures.", "known_errors": ["Against 9 binding energies of H, O and small molecules on Ru, Rh and Ir, derived from measurements, the mean absolute error was 0.33 eV (29% of the mean size) in rev-vdW-DF2, 0.49 (43%) in r²SCAN+rVV10, 0.33 (29%) in optB88-vdW and 0.29 (25%) in RPBE. In rev-vdW-DF2, all of them were too strong. RPBE's error is mostly that of NH₃ and two alkanes, which it binds too weakly or not at all. In rev-vdW-DF2, 7 differences between them of over 0.2 eV (0.61 on average) were 25% off, and 100% had the right sign. So rev-vdW-DF2 missed our pass mark (0.2 eV and 25%, with differences under 50% off and 85% right in sign). Trends between faces are barely tested. No measured case had a halogen, a precursor or a large ligand, or was on Mo or a compound.", "A random 75 early fragments were searched again, about three times as hard and from another seed. In rev-vdW-DF2 that found a state over 0.1 eV lower (3% of a mean formation energy) in 6 of them, by at most 0.8 eV. The larger ones among them had had about 50 to 65 starts on PET-MAD, where later ones have 112."], "formation_energy_eV": {"reaction": "CH4(g) → CH* + 1.5 H2(g)", "rev-vdW-DF2": 1.84, "r²SCAN+rVV10": 1.93, "optB88-vdW": 1.89, "RPBE": 2.24, "range": "0.40 eV, 20% of their mean size (0.09 eV without RPBE)", "signs": "agree"}, "in_rev-vdW-DF2": {"bonded": "C to 2 Ir and 1 Si", "bonds_to_the_slab_Å": {"C1–Si(s)": [1.82], "C1–Ir(s)": [2.07, 2.15]}, "own_bonds_Å": {"C1–H2": 1.09}, "bader_charge_e": -0.93, "bader_charges_e": {"C1": -1.01, "H2": 0.08}, "work_function_eV": {"clean": 4.95, "with_it": 4.88}, "d_band_centre_of_the_bonded_atoms_when_clean_eV": -2.11, "largest_move_of_a_slab_atom_Å": 0.44, "wavenumbers_cm-1": "377 478 638 679 798 3050", "poses_and_their_eV_above_it_on_the_structures_mesh": [["C to 2 Ir and 1 Si", 0.0], ["C to 2 Ir and 1 Si", 0.12]], "structure_Å": "C1 0.00 0.00 0.73; H2 -0.51 0.35 1.63; Ir(s) -0.93 -1.00 -0.83; Ir(s) 0.57 1.55 -0.65; Si(s) 1.58 -0.81 0.33"}, "run_times": ["a search for a fragment's poses with the learned potential PET-MAD (98 atoms): 190 s on 16 vCPUs (Intel Xeon).", "relaxations with a learned potential, and not DFT (98 atoms): 5 s on one shared H100.", "rev-vdW-DF2 relaxation of a slab, 4 runs (96 to 98 atoms): 55 to 439 s each on 16 vCPUs (AMD EPYC, Intel Xeon).", "rev-vdW-DF2 single point on a slab, with a search for lower electronic states, 3 runs (96 to 98 atoms): 24 to 241 s each on 16 vCPUs (AMD EPYC, Intel Xeon).", "r²SCAN+rVV10 single point on a slab, with a search for lower electronic states, 2 runs (96 to 98 atoms): 126 to 160 s each on 16 vCPUs (AMD EPYC, Intel Xeon).", "optB88-vdW single point on a slab, with a search for lower electronic states, 2 runs (96 to 98 atoms): 24 to 44 s each on 16 vCPUs (AMD EPYC).", "RPBE single point on a slab, with a search for lower electronic states, 2 runs (96 to 98 atoms): 22 s each on 16 vCPUs (AMD EPYC).", "rev-vdW-DF2 force constants of an adsorbate by finite differences in the DFT code (98 atoms): 201 s on 16 vCPUs (AMD EPYC)."]}